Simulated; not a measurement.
{"formula": "HfRh", "space_group": "Immm", "property": "optical response and colour of a metal", "method": {"name": "r²SCAN", "program": "dft", "known_error": "In our tests on 21 metals, its reflectance near 633 nm missed the measured one by 4 percentage points in the median, but by 19 to 28 in copper, TiN and AuAl₂, and in an earlier test by 38 in VN."}, "notes": ["The spectrum is that of independent particles, without local fields or spin–orbit coupling. The free electrons' damping isn't calculated, but taken as 0.1 eV. The transitions between bands are smeared by 0.1 eV, and their lifetimes, which would smooth peaks and dips, are left out.", "A reflectance is a flat surface's at normal incidence, and the colour is that of its mirror reflection in daylight. They and ε are means over polarisations. The film is free-standing and has that mean ε, and the sunlight is AM1.5G. The sphere is far smaller than the wavelength, and a value for a range is a mean over photon energy. The dip is the lowest clear local minimum from 390 to 750 nm, and its place is only rough.", "The lowest plasmon is taken as the first energy at which ε₁ rises through zero with an ε₂ under 2, or under 5 if that zero is sharp. The strongest peak of energy loss can lie far higher. Over 8 eV ε₁ often grazes zero, so the plasmon can be many eV wide, and another zero could have counted. Its energy hasn't been tested against measurement."], "values": {"unscreened_plasma_energy_of_free_electrons_eV": 3.74, "least_unscreened_plasma_energy_over_polarisations_eV": 2.59, "polarisation_of_plasmon_and_onset": "along a", "lowest_plasmon_eV": 12.92, "interband_onset_eV": null, "reflectance_percent": {"450 nm": 44, "550 nm": 50, "633 nm": 54, "650 nm": 54}, "permittivity_at_633_nm": {"ε1": 3.8, "ε2": 22}, "dip_in_reflectance": {"wavelength_nm": 420, "reflectance_percent": 39}, "interband_ε2": {"0.5 eV": 46, "0.75 eV": 41, "1 eV": 30, "1.25 eV": 24, "1.5 eV": 22, "2 eV": 22, "3 eV": 12, "5 eV": 15}, "colour_CIELAB": {"L*": 76, "a*": 1, "b*": 7, "C*": 7}, "sunlight_absorbed_by_an_opaque_piece_percent": 46, "daylight_through_a_10_nm_film_percent": 24, "width_of_hyperbolic_range_eV": 0.0, "absorption_of_a_small_sphere_in_water_um2_per_um3": {"400 to 700 nm": 14, "700 to 1350 nm": 5.1}, "mean_interband_ε2_from_800_to_2500_nm": 32}, "structure": {"cell": {"a": 3.224, "b": 4.359, "c": 15.004}, "sites": [["Hf", "2a", 0, 0, 0], ["Hf", "4j", 0.5, 0, 0.3244], ["Rh", "2c", 0.5, 0.5, 0], ["Rh", "4j", 0.5, 0, 0.144]], "relaxed_in": "r²SCAN", "starting_structure": "a calculated one from the Alexandria database"}, "ground_state": {"method": "r²SCAN", "program": "dft", "energy_above_hull_meV_per_atom": 6, "magnetic_order": "none"}, "notes_on_the_results": {"notes": ["The free electrons' plasma energy is 3.74 eV (4.4 along a, 4.0 along b and 2.6 along c). The plasmon is given for light polarised along a, where the crystal conducts best. That polarisation's ε₁ first rises through zero at 2.19 eV, but with an ε₂ of 12 that is too damped to count as a plasmon. The lowest zero that is sharp, or has little loss, is the plasmon at 12.92 eV.", "Up to 8 eV, the mean ε₂ of the transitions between bands has a local peak of 16 at 4.8 eV. For light polarised along a, the ε₂ of the transitions between bands is already over 1 at 0.3 eV, the lowest energy that is looked at, so no onset is given. A clear window, in which it stays under 1 just above the plasmon, is looked for only where the plasmon lies under 5 eV.", "At 633 nm, by axis, ε is −2.2 + 14i along a, 1.7 + 23i along b and 12 + 30i along c. Depending on the polarisation, it reflects 51% along a, 54% along b and 56% along c, a contrast of 5 points.", "Between 0.5 and 5 eV, a small sphere of it in water absorbs with its most prominent peak at 2.84 eV, where its cross-section for each volume is 20 μm² per μm³ and ε is 0.08 + 11i for the polarisation that absorbs most. By 5 eV that cross-section has risen further, to 35. The sphere's plasmon needs ε₁ near −3.5 and a small ε₂.", "From 0.35 eV to 2.18 eV, ε₁ is negative for one polarisation and positive for another, and that is the widest of several such stretches. But to count as hyperbolic it has to be larger in size than ε₂ in both, and no such range is 0.05 eV wide. Within that stretch it comes nearest at 0.56 eV, where ε is −56 + 70i along a, −11 + 51i along b and 25 + 39i along c.", "The remaining notes are on the crystal's structure and ground state.", "The crystal lies 6 meV per atom above another structure of this formula, one built by analogy with a form of ZrRh, in space group Cmcm."]}, "run_times": {"this_property": ["r²SCAN single point with independent-particle optics (6 atoms, 560 k-points, 140-point k-mesh for the optics, 127 bands, k·p interpolation between the k-points): 2.0 min on 4 vCPUs (Intel Xeon)."]}}